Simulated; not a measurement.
{"formula": "Ni8RuSe8", "space_group": "Fm-3m", "property": "band gap", "method": {"name": "HSE06, without phonons or spin–orbit coupling", "program": "dft", "known_error": "In our tests HSE06 left no gap in two magnets that are measured to have one of about 1 eV or more."}, "notes": ["The calculation keeps the crystal's symmetry, so it could miss a gap that needs orbitals or charges to order, or atoms to pair."], "caution": "The crystal's structure or ground state is in some doubt; see the notes after the results.", "values": {"band_gap_eV": 0.0}, "structure": {"cell": {"a": 10.445}, "sites": [["Ni", "32f", 0.3768, 0.3768, 0.3768], ["Ru", "4a", 0, 0, 0], ["Se", "8c", 0.25, 0.25, 0.25], ["Se", "24e", 0.2385, 0, 0]], "relaxed_in": "r²SCAN", "starting_structure": "a guess, made by putting other elements into another crystal's structure, and relaxing or resizing it with learned potentials"}, "ground_state": {"method": "r²SCAN", "program": "dft", "energy_above_hull_meV_per_atom": 0, "band_gap_eV": 0.0, "magnetic_order": "ferromagnetic", "kind_of_order_is_decided_in_this_method": false}, "notes_on_the_results": {"notes": ["Neither spin has a gap at the Fermi level in HSE06.", "The remaining notes are on the crystal's structure and ground state.", "The magnetic order is undecided, since the lowest states are too close to rank with confidence. DFT often gives a metal weak moments that the real one lacks, so this one's may not be real."]}, "run_times": {"this_property": ["HSE06 single point with band energies (17 atoms, 4×4×4 k-mesh, bands at 2 k-points, spin-polarised): 87 s on 32 vCPUs (AMD EPYC).", "PBEsol+U single point (17 atoms, 2×2×2 k-mesh, spin-polarised): 13 s on 4 vCPUs (Intel Xeon).", "HSE06 single point (17 atoms, 4×4×4 k-mesh, spin-polarised): 1.9 min on 16 vCPUs (AMD EPYC).", "Together these used 77 vCPU-minutes."]}}